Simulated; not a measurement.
{"formula": "ZnGa2O4", "space_group": "Fd-3m", "property": "the elastic constants, and the bulk, shear and Young's moduli", "method": {"name": "small strains, starting from the crystal as relaxed in rVV10", "program": "VASP 6.6.1", "run_in": "rVV10", "as_run": ["VASP strained the relaxed crystal, in rVV10."], "in_general": "The cell is strained slightly along each independent direction, its atoms are relaxed, and the elastic constants are read from the stresses, in the ground state's own method and magnetic order. The moduli are Hill's means for a dense polycrystal at 0 K. They say how a perfect crystal gives at first, and nothing of when it yields or breaks. Our DFT code, VASP or ABINIT gives the forces and stresses, and our own scripts fit the constants to them. Outside our DFT code they also relax the atoms, and they correct VASP's stress for its cutoff."}, "notes": ["VASP strained the relaxed crystal, in rVV10."], "values": {"bulk_modulus_in_GPa": 168, "shear_modulus_in_GPa": 76, "Young's_modulus_in_GPa": 197}, "structure": {"origin_choice": 2, "cell": {"a": 8.489}, "sites": [["Zn", "8a", 0.125, 0.125, 0.125], ["Ga", "16d", 0.5, 0.5, 0.5], ["O", "32e", 0.2614, 0.2614, 0.2614]], "relaxed_in": "rVV10", "starting_structure": "a calculated one from the Materials Project"}, "notes_on_the_results": {"notes": ["Elastic constants in GPa (atoms relaxed under strains of about 1%): C₁₁ = 230, C₁₂ = 137, C₄₄ = 105.", "A polycrystal, by Hill's mean: bulk modulus 168 GPa, shear modulus 75.7 GPa, Young's modulus 197 GPa, Poisson's ratio 0.30."]}, "run_times": {"this_calculation": ["The learned potential PET-OMat, finite-difference Hessian to precondition DFT's relaxation, 2 runs (14 atoms): 9 to 10 s each on 4 vCPUs (AMD EPYC).", "VASP, rVV10 relaxation in a fixed cell for the elastic constants, 2 runs (14 atoms, 5×5×5 k-mesh): 2.6 min (2 steps) and 3.3 min (3 steps) on 16 vCPUs.", "Together these used 96 vCPU-minutes."]}}